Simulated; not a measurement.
{"formula": "NiV3O8", "space_group": "P1", "property": "electric field gradients and quadrupole couplings", "method": {"name": "r²SCAN+U (U = 2.4 eV on Ni and 1 eV on V)", "program": "our DFT code", "known_error": "In our tests on 74 crystals, none a known magnet or with a U, 83 quadrupole couplings lay typically 10% from the measured ones, but small ones can be far off, and in four salts with nearly degenerate d orbitals Fe's Mössbauer splittings were mostly 1.6 to 3 times too large."}, "notes": ["The gradients are for atoms at rest. Vzz is the tensor's principal value of largest size. A coupling is the size of eQVzz/h, for the isotope's tabulated quadrupole moment Q (Stone, IAEA, INDC(NDS)-0833, 2021). A site's number counts its element's sites in the structure's order.", "The gradient at Ni is less sure than the known error says. In our repeats of gradients over 0.3 × 10²¹ V/m² that passed our other checks, our DFT code's and VASP's sizes differed by over a quarter at 17 of 48 sites of Ni and 12 of 44 of Ir, against 4% of all others.", "The gradients are those of the magnetic state, whose order, uneven filling of the orbitals or slight distortion can give a site a gradient or an asymmetry that the structure's symmetry forbids. Where it makes a site's atoms differ, the largest is given. An NQR line leaves out the hyperfine field of that order, which would split it.", "The remaining notes are on the crystal's structure and ground state.", "In our tests on oxides, the gap in r²SCAN with a U missed measured ones by 0.5 eV on average, and was about as often too wide as too narrow.", "r²SCAN+U can choose the wrong magnetic order, or give one to a crystal that really has none."], "caution": "Some of these results are doubtful; see the notes after them.", "structure": {"cell": {"a": 3.796, "b": 6.261, "c": 6.298, "alpha": 74.3, "beta": 89.87, "gamma": 72.44}, "sites": [["Ni", "1a", 0, 0, 0], ["V", "1a", 0.5795, 0.828, 0.396], ["V", "1a", 0.7534, 0.6079, 0.9815], ["V", "1a", 0.8797, 0.2129, 0.4138], ["O", "1a", 0.0441, 0.9005, 0.3517], ["O", "1a", 0.1702, 0.6491, 0.9855], ["O", "1a", 0.4182, 0.1525, 0.3794], ["O", "1a", 0.5441, 0.9052, 0.0588], ["O", "1a", 0.6432, 0.7034, 0.6805], ["O", "1a", 0.7376, 0.5183, 0.3314], ["O", "1a", 0.8484, 0.3159, 0.0434], ["O", "1a", 0.9219, 0.142, 0.6801]], "relaxed_in": "r²SCAN+U (U = 2.4 eV on Ni and 1 eV on V)", "starting_structure": "a calculated one from the Alexandria database"}, "values": {"sites": {"Ni": {"Vzz_1e21_V_per_m2": -4.69, "asymmetry": 0.44, "isotope": "61Ni", "quadrupole_coupling_size_MHz": 18.4, "highest_NQR_line_MHz": 9.48}, "V1": {"Vzz_1e21_V_per_m2": 4.44, "asymmetry": 0.18, "Vzz_axis": "at 16° to its shortest bond (to O)", "isotope": "51V", "quadrupole_coupling_size_MHz": 5.58, "highest_NQR_line_MHz": 1.19}, "V2": {"Vzz_1e21_V_per_m2": -7.08, "asymmetry": 0.68, "Vzz_axis": "at 62° to its shortest bond (to O)", "isotope": "51V", "quadrupole_coupling_size_MHz": 8.91, "highest_NQR_line_MHz": 1.81}, "V3": {"Vzz_1e21_V_per_m2": 4.92, "asymmetry": 0.77, "Vzz_axis": "at 86° to its shortest bond (to O)", "isotope": "51V", "quadrupole_coupling_size_MHz": 6.19, "highest_NQR_line_MHz": 1.24}, "O1": {"Vzz_1e21_V_per_m2": 2.89, "asymmetry": 0.84, "isotope": "17O", "quadrupole_coupling_size_MHz": 1.79, "highest_NQR_line_MHz": 0.486}, "O2": {"Vzz_1e21_V_per_m2": -2.25, "asymmetry": 0.43, "isotope": "17O", "quadrupole_coupling_size_MHz": 1.39, "highest_NQR_line_MHz": 0.404}, "O3": {"Vzz_1e21_V_per_m2": -5.39, "asymmetry": 0.93, "isotope": "17O", "quadrupole_coupling_size_MHz": 3.33, "highest_NQR_line_MHz": 0.892}, "O4": {"Vzz_1e21_V_per_m2": 1.23, "asymmetry": 0.43, "isotope": "17O", "quadrupole_coupling_size_MHz": 0.763, "highest_NQR_line_MHz": 0.221}, "O5": {"Vzz_1e21_V_per_m2": 3.01, "asymmetry": 0.29, "isotope": "17O", "quadrupole_coupling_size_MHz": 1.87, "highest_NQR_line_MHz": 0.551}, "O6": {"Vzz_1e21_V_per_m2": -2.43, "asymmetry": 0.38, "isotope": "17O", "quadrupole_coupling_size_MHz": 1.51, "highest_NQR_line_MHz": 0.44}, "O7": {"Vzz_1e21_V_per_m2": 4.41, "asymmetry": 0.65, "isotope": "17O", "quadrupole_coupling_size_MHz": 2.73, "highest_NQR_line_MHz": 0.765}, "O8": {"Vzz_1e21_V_per_m2": -1.24, "asymmetry": 0.36, "isotope": "17O", "quadrupole_coupling_size_MHz": 0.766, "highest_NQR_line_MHz": 0.224}}}, "ground_state": {"method": "r²SCAN+U", "program": "our DFT code", "energy_above_hull_meV_per_atom": 51, "magnetic_order": "ferromagnetic", "kind_of_order_is_decided_in_this_method": false}, "notes_on_the_results": {"notes": ["By Löwdin's projections, V1's d orbitals hold 3.15 electrons, and dxy + dx²−y² − (dxz + dyz)/2 − dz² is +0.48, with z along the axis of Vzz; V2's d orbitals hold 3.16 electrons, and dxy + dx²−y² − (dxz + dyz)/2 − dz² is −0.14, with z along the axis of Vzz; V3's d orbitals hold 3.17 electrons, and dxy + dx²−y² − (dxz + dyz)/2 − dz² is +0.14, with z along the axis of Vzz. These counts move charge from anions to cations, so they compare only between sites with like neighbours, and to about 0.03 electron. A positive imbalance makes Vzz more positive, but uneven p orbitals, which aren't counted, often outweigh it.", "Where the asymmetry is near 1, Vzz's sign and axis say little.", "The remaining notes are on the crystal's structure and ground state.", "The crystal's relaxation began in space group Cm with 12 atoms in the primitive cell, and didn't keep that symmetry.", "The magnetic order is undecided, since the lowest states are too close to rank with confidence.", "The electrons with a U may settle in several states, and this is the lowest that a search found in this cell."]}, "run_times": {"this_property": ["Our DFT code, r²SCAN+U single point with electric field gradients (24 atoms, 144 k-points, spin-polarised): 83 s on 16 vCPUs (AMD EPYC).", "Our DFT code, r²SCAN+U single point (24 atoms, 144 k-points, spin-polarised): 2.0 min on 16 vCPUs (AMD EPYC).", "Together these used 55 vCPU-minutes."]}}